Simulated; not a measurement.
{"formula": "Ba2AlSn2F11", "space_group": "P3_2", "property": "electric field gradients and quadrupole couplings", "method": {"name": "r²SCAN", "program": "dft", "known_error": "In our tests on 74 crystals, 83 quadrupole couplings of various elements lay typically 10% from the measured ones, and within 25% four times in five, though small ones can be far off."}, "notes": ["The gradients are for atoms at rest. Vzz is the tensor's principal value of largest size. A coupling is the size of eQVzz/h, for the isotope's tabulated quadrupole moment Q (Stone, IAEA, INDC(NDS)-0833, 2021). A site's number counts its element's sites in the structure's order.", "Spin–orbit coupling is left out, which can move the gradients at and beside Sn. In our tests it moved some heavy elements' by next to nothing, and Bi's in Bi₂Se₃ by over half.", "The remaining notes are on the crystal's structure and ground state.", "The gap of a halide in r²SCAN is typically 25 to 35% too narrow, by our tests."], "caution": "Some of these results are doubtful; see the notes after them.", "values": {"sites": {"Ba1": {"Vzz_1e21_V_per_m2": -7.07, "asymmetry": 0.46, "isotope": "137Ba", "quadrupole_coupling_size_MHz": 40.4, "highest_NQR_line_MHz": 20.9}, "Ba2": {"Vzz_1e21_V_per_m2": 7.53, "asymmetry": 0.94, "isotope": "137Ba", "quadrupole_coupling_size_MHz": 43.0, "highest_NQR_line_MHz": 24.5}, "Al": {"Vzz_1e21_V_per_m2": 0.78, "asymmetry": 0.98, "isotope": "27Al", "quadrupole_coupling_size_MHz": 2.76, "highest_NQR_line_MHz": 0.732}, "Sn1": {"Vzz_1e21_V_per_m2": -18.6, "asymmetry": 0.32}, "Sn2": {"Vzz_1e21_V_per_m2": -25.1, "asymmetry": 0.26}, "F1": {"Vzz_1e21_V_per_m2": 6.62, "asymmetry": 0.49}, "F2": {"Vzz_1e21_V_per_m2": 7.21, "asymmetry": 0.38}, "F3": {"Vzz_1e21_V_per_m2": 5.19, "asymmetry": 0.57}, "F4": {"Vzz_1e21_V_per_m2": -5.18, "asymmetry": 0.89}, "F5": {"Vzz_1e21_V_per_m2": 6.35, "asymmetry": 0.24}, "F6": {"Vzz_1e21_V_per_m2": 5.89, "asymmetry": 0.14}, "F7": {"Vzz_1e21_V_per_m2": 5.86, "asymmetry": 0.6}, "F8": {"Vzz_1e21_V_per_m2": 5.56, "asymmetry": 0.15}, "F9": {"Vzz_1e21_V_per_m2": 5.29, "asymmetry": 0.78}, "F10": {"Vzz_1e21_V_per_m2": 6.06, "asymmetry": 0.42}, "F11": {"Vzz_1e21_V_per_m2": -4.8, "asymmetry": 0.9}}}, "structure": {"cell": {"a": 7.67, "c": 15.925}, "sites": [["Ba", "3a", 0.0129, 0.1819, 0], ["Ba", "3a", 0.4505, 0.0748, 0.8007], ["Al", "3a", 0.1267, 0.4751, 0.2079], ["Sn", "3a", 0.058, 0.3663, 0.7515], ["Sn", "3a", 0.3283, 0.2696, 0.5718], ["F", "3a", 0.0187, 0.4069, 0.3105], ["F", "3a", 0.0356, 0.7332, 0.7815], ["F", "3a", 0.0223, 0.1927, 0.5867], ["F", "3a", 0.0462, 0.1986, 0.2026], ["F", "3a", 0.1353, 0.1369, 0.7485], ["F", "3a", 0.1689, 0.6301, 0.5772], ["F", "3a", 0.1676, 0.7254, 0.214], ["F", "3a", 0.2131, 0.498, 0.1016], ["F", "3a", 0.3629, 0.2301, 0.0455], ["F", "3a", 0.4002, 0.1312, 0.196], ["F", "3a", 0.5145, 0.1335, 0.4985]], "relaxed_in": "r²SCAN", "starting_structure": "a calculated one from the Alexandria database"}, "ground_state": {"method": "r²SCAN", "program": "dft", "energy_above_hull_meV_per_atom": 57, "magnetic_order": "none"}, "notes_on_the_results": {"notes": ["By Löwdin's projections, Al's p orbital along the axis of Vzz holds 0.38 electrons, and the two across it 0.38 each on average. These counts move charge from anions to cations, so they compare only between sites with like neighbours, and to about 0.03 electron. In our tests an imbalance of under 0.2 electron followed the gradient poorly.", "Where the asymmetry is near 1, Vzz's sign and axis say little.", "The remaining notes are on the crystal's structure and ground state.", "Another structure of this formula, one from the Materials Project in space group P3_2 too but with its atoms arranged differently, lies 9 meV per atom below the crystal."]}, "run_times": {"this_property": ["r²SCAN single point with electric field gradients (48 atoms, 75 k-points): 41 s on 16 vCPUs (Intel Xeon).", "r²SCAN single point (48 atoms, 75 k-points): 54 s on 16 vCPUs (Intel Xeon).", "Together these used 25 vCPU-minutes."]}}